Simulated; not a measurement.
{"formula": "Li2SrNb2O7", "space_group": "I4/mmm", "property": "band gap under pressure", "method": {"name": "r²SCAN, from cells of slightly less and more volume with the shape and atoms relaxed, at 0 K", "program": "dft", "known_error": "In our tests of r²SCAN on nine mostly stiff crystals without moments, the gap's dE/d ln V was on average 1.0 eV from the measured one and its dE/dP 7 meV per GPa, though a soft crystal's error per GPa can be many times that."}, "notes": ["The remaining notes are on the crystal's structure and ground state.", "A measured crystal that otherwise matches it is reported with a distortion to a lower symmetry, which the calculated one lacks.", "The gap in r²SCAN is typically 20 to 30% too narrow, by our tests."], "caution": "Some of these results are doubtful; see the notes after them.", "structure": {"cell": {"a": 3.959, "c": 18.013}, "sites": [["Li", "4d", 0, 0.5, 0.25], ["Sr", "2a", 0, 0, 0], ["Nb", "4e", 0, 0, 0.3837], ["O", "2b", 0, 0, 0.5], ["O", "4e", 0, 0, 0.2801], ["O", "8g", 0, 0.5, 0.1058]], "relaxed_in": "r²SCAN", "starting_structure": "a calculated one from the Materials Project"}, "values": {"gap_slope_with_pressure_meV_per_GPa": 12.0, "gap_slope_with_log_volume_eV": -1.1, "least_direct_gap_slope_with_log_volume_eV": 0.39, "hydrostatic_bulk_modulus_GPa": 92.0}, "ground_state": {"method": "r²SCAN", "program": "dft", "energy_above_hull_meV_per_atom": 11, "band_gap_eV": 2.04, "magnetic_order": "none"}, "notes_on_the_results": {"notes": ["With 2% less and more volume (steps of 0.02 in ln V), and the shape and atoms relaxed, the pressure changes by +1.89 and −1.79 GPa, which is a bulk modulus of 92.0 GPa. Each 1% of volume changes a by 0.08% and c by 0.84%.", "The r²SCAN gap changes by +22 meV when squeezed and by −22 meV when stretched, so dE/d ln V is −1.10 eV and dE/dP is 12.0 meV per GPa.", "The least direct gap changes by −9 meV when squeezed and by +6 meV when stretched, so its dE/d ln V is 0.39 eV and its dE/dP is −4.2 meV per GPa.", "A slope of under 1 eV in the volume is within the method's error, so even its sign is unsure."]}, "run_times": {"this_property": ["r²SCAN relaxation in a fixed cell, 5 runs (12 atoms, 256 k-points): from 7 s to 10 s (both of those: 2 steps) on 16 vCPUs (AMD EPYC), summing to 42 s.", "r²SCAN single point with band energies, 3 runs (12 atoms, 64 k-points, bands at 29 k-points): 7 to 10 s each on 4 vCPUs (AMD EPYC), summing to 25 s.", "Together these used 13 vCPU-minutes."]}}